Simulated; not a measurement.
{"formula": "GeI2", "space_group": "P6_3mc", "property": "large polarons", "method": {"name": "r²SCAN+rVV10, by Fröhlich's model and Feynman's solution of it, from the band masses, the Born charges and the vibrations at Γ, with the response to a field in r²SCAN", "program": "our DFT code", "known_error": "In our tests on six simple semiconductors and halides, the electrons' coupling lay within 20% of the value that follows from measurements in five (listed by Devreese, arXiv:cond-mat/0004497) and was half of it in CuCl (whose measured phonon we took from memory), and holes, edges of d or f bands and compounds of Pb, Bi or Po weren't tested."}, "notes": ["Spin–orbit coupling is left out. Where an edge is made of the levels of I, other than s levels, it can change that carrier's mass severalfold, and the other values change with the mass.", "Masses are in electron masses, at the polar phonons' energy from each band edge, and α is the Fröhlich coupling. The model leaves out short-range forces, which can trap a carrier whatever its α.", "Here k is in the reciprocal vectors of the cell that is given.", "The remaining notes are on the crystal's structure and ground state.", "The gap of a halide in r²SCAN+rVV10 is typically 25 to 35% too narrow, by our tests.", "With spin–orbit coupling a gap in r²SCAN+rVV10 is usually too narrow, so it needn't be nearer the real one than the gap without."], "caution": "Some of these results are doubtful; see the notes after them.", "structure": {"cell": {"a": 4.22, "c": 13.831}, "sites": [["Ge", "2b", "1/3", "2/3", 0], ["I", "2a", 0, 0, 0.1265], ["I", "2b", "1/3", "2/3", 0.3735]], "relaxed_in": "r²SCAN+rVV10", "starting_structure": "a calculated one from the Materials Cloud three-dimensional crystals database, as copied in the data set Massive Atomic Diversity"}, "values": {"electron_frohlich_coupling": 1.77, "electron_polaron_binding_meV": 31, "electron_polaron_mass_m_e": 0.46, "hole_frohlich_coupling": 3.59, "hole_polaron_binding_meV": 67, "hole_polaron_mass_m_e": 3.6, "mean_longitudinal_polar_phonon_meV": 18}, "ground_state": {"method": "r²SCAN+rVV10", "program": "our DFT code", "energy_above_hull_meV_per_atom": 0, "magnetic_order": "none"}, "repeats": [{"of": "large polarons", "report": ["Large polarons: repeated with the electronic permittivity and Born charges from finite fields in VASP with r²SCAN+rVV10, and the bands from VASP, at its own edges.", "ε∞ is 7.30 and ε₀ is 38.4, and 1/ε∞ − 1/ε₀, as a mean over directions, is 0.105. The longitudinal polar modes that screen most lie between 13 and 23 meV.", "Electrons, at Γ: the conductivity mass is 0.30, and α uses ⟨√m⟩² = 0.35. With a mean phonon of 17 meV, α is 1.74 and the length √(ħ/2mω) is 25.0 Å. The polaron is bound by 30.6 meV, and its mass is 0.46. With the band's anisotropy, the coupling is taken to add to the mass as α = 2.09 would in a round band. By direction and band, the masses run from about 0.22 to 1.4 or more, so one mass stands for them only roughly.", "Holes, at a point near k = (0.07, 0.03, 0): the conductivity mass is 1.3, and α uses ⟨√m⟩² = 1.5. With a mean phonon of 18 meV, α is 3.54 and the length √(ħ/2mω) is 12.0 Å. The polaron is bound by 66.4 meV, and its mass is 3.5. With the band's anisotropy, the coupling is taken to add to the mass as α = 4.14 would in a round band. By direction and band, the masses run from about 0.77 to 4.1 or more, so one mass stands for them only roughly."]}], "notes_on_the_results": {"notes": ["ε∞ is 7.26 and ε₀ is 39.7, and 1/ε∞ − 1/ε₀, as a mean over directions, is 0.107. The longitudinal polar modes that screen most lie between 13 and 23 meV.", "Electrons, at Γ: the conductivity mass is 0.30, and α uses ⟨√m⟩² = 0.35. Summed over the polar modes, α is 1.77, and with a mean phonon of 17 meV the length √(ħ/2mω) is 25.1 Å. The polaron is bound by 31.1 meV, and its mass is 0.46. With the band's anisotropy, the coupling is taken to add to the polaron's mass as α = 2.12 would in a round band. By direction and band, the masses run from about 0.22 to 1.4 or more, so one mass stands for them only roughly.", "Holes, at a point near k = (0.07, 0.03, 0): the conductivity mass is 1.3, and α uses ⟨√m⟩² = 1.5. Summed over the polar modes, α is 3.59, and with a mean phonon of 18 meV the length √(ħ/2mω) is 12.1 Å. The polaron is bound by 67.3 meV, and its mass is 3.6. With the band's anisotropy, the coupling is taken to add to the polaron's mass as α = 4.19 would in a round band. By direction and band, the masses run from about 0.77 to 4.0 or more, so one mass stands for them only roughly. At Γ the valence bands are within 0.04 eV of this edge, which a parabola with that conductivity mass wouldn't be, so the holes' values are rough.", "The lowest vibration at Γ, at 17 cm⁻¹, is too near zero to tell whether the crystal would distort."]}, "run_times": {"this_property": ["Our DFT code, r²SCAN+rVV10 finite-difference Γ-point phonons with their ground state (6 atoms, 98 k-points): 26 s on 16 vCPUs (Intel Xeon).", "Our DFT code, r²SCAN DFPT permittivity and Born charges with their ground state (6 atoms, 98 k-points, further k-points of its own for the field's response): 43 s on 4 vCPUs (Intel Xeon).", "Our DFT code, r²SCAN+rVV10 single point with band energies, 2 runs (6 atoms, 72 k-points): 8 s (bands at 1 k-point) and 9 s (bands at 42 k-points) on 4 vCPUs.", "Our DFT code, r²SCAN+rVV10 single point with band energies (6 atoms, 72 k-points, bands at 197 k-points): 9 s on 16 vCPUs (AMD EPYC).", "Together these used 13 vCPU-minutes."]}}